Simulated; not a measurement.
{"formula": "Y2S", "space_group": "P4/nmm", "property": "magnetic moments under pressure", "method": {"name": "r²SCAN+rVV10, from cells of slightly less and more volume with the shape and atoms relaxed, at 0 K", "program": "dft", "known_error": "In our tests of r²SCAN on three strongly magnetic metals, the net moment's fall with pressure was within 12% of the measured one in two of them, but three times too small in YFe₂, and in 29 crystals whose d ln m/d ln V was 1 or more, another meta-GGA found no magnetic order in half, and typically differed by a factor of two in the rest."}, "caution": "The crystal's structure or ground state is in some doubt; see the notes after the results.", "values": {"log_moment_slope_with_log_volume": -0.54, "hydrostatic_bulk_modulus_GPa": 69.3}, "structure": {"origin_choice": 2, "cell": {"a": 3.895, "c": 10.13}, "sites": [["Y", "2c", 0.25, 0.25, 0.104], ["Y", "2c", 0.25, 0.25, 0.6429], ["S", "2c", 0.25, 0.25, 0.3749]], "relaxed_in": "r²SCAN+rVV10", "starting_structure": "a calculated one from the Open Quantum Materials Database"}, "ground_state": {"method": "r²SCAN+rVV10", "program": "dft", "energy_above_hull_meV_per_atom": 9, "magnetic_order": "antiferromagnetic"}, "notes_on_the_results": {"notes": ["With 2% less and more volume (steps of 0.02 in ln V), and the shape and atoms relaxed, in the same magnetic order, the pressure changes by +1.44 and −1.33 GPa, which is a bulk modulus of 69.3 GPa. Each 1% of volume changes a by 0.27% and c by 0.45%.", "The integral of the spin density's size, which is 0.23 μB per atom, changes by +0.93% when squeezed and by −1.22% when stretched, so d ln m/d ln V is −0.54.", "The remaining notes are on the crystal's structure and ground state.", "Only some starts reach its moments, and DFT often gives such a metal moments that the real one lacks, so this one's may not be real."]}, "run_times": {"this_property": ["r²SCAN+rVV10 relaxation in a fixed cell, 5 runs (12 atoms, 324 k-points, spin-polarised): from 13 s (2 steps) to 29 s (4 steps) on 16 vCPUs (AMD EPYC), summing to 1.7 min."]}}